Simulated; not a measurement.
{"formula": "NaCdSe", "space_group": "P-1", "property": "effective masses", "method": {"name": "r²SCAN+rVV10 without spin–orbit coupling or phonons, as the bare bands' conductivity masses, averaged over each edge's carriers at 300 K", "program": "The DFT code and BoltzTraP2 26.3.1", "known_error": "In our tests against HSE06 with spin–orbit coupling, r²SCAN's mean masses were 8% off for the electrons of 12 semiconductors and 13% off for the holes of nine, which were mostly too light."}, "notes": ["A carrier's mass is the harmonic mean over directions.", "The distance to the next band is the least at one k-point, among the states within 0.1 eV of the edge.", "Coordinates of k are in the reciprocal axes of the conventional cell.", "The remaining notes are on the crystal's structure and ground state.", "The gap in r²SCAN+rVV10 is typically 20 to 30% too narrow, by our tests."], "values": {"electron_mass_mₑ": 0.43, "electron_masses_by_direction_mₑ": {"at 28° from [1−10]": 0.34, "at 18° from [11−1]": 0.4, "at 11° from [011]": 0.64}, "electron_density_of_states_mass_mₑ": 0.75, "effective_density_of_conduction_states_at_300_K_per_cm3": 1.6e+19, "conduction_bottom_at": "near k = (0, 0, 0.33)", "distance_to_the_next_conduction_band_eV": 0.97, "hole_mass_mₑ": 0.6, "hole_masses_by_direction_mₑ": {"at 13° from [1−1−1]": 0.22, "at 13° from [1−11]": 3.2, "at 20° from [11−1]": 3.9}, "hole_density_of_states_mass_mₑ": 1.6, "effective_density_of_valence_states_at_300_K_per_cm3": 4.9e+19, "valence_top_at": "zone-boundary point k = (0, 0.5, 0)", "distance_to_the_next_valence_band_eV": 0.89}, "structure": {"cell": {"a": 4.101, "b": 5.719, "c": 6.875, "alpha": 70, "beta": 77.39, "gamma": 78.39}, "sites": [["Na", "2i", 0.1739, 0.2101, 0.1134], ["Cd", "2i", 0.368, 0.2173, 0.5492], ["Se", "2i", 0.2386, 0.6612, 0.2192]], "relaxed_in": "r²SCAN+rVV10", "starting_structure": "a calculated one from the Alexandria database"}, "ground_state": {"method": "r²SCAN+rVV10", "program": "dft", "energy_above_hull_meV_per_atom": 62, "magnetic_order": "none"}, "run_times": {"this_property": ["r²SCAN+rVV10 single point with band energies, 5 runs (6 atoms, 72 k-points): from 7 s (bands at 268 k-points) to 12 s (bands at 290 k-points) on 16 vCPUs (Intel Xeon), summing to 46 s.", "r²SCAN+rVV10 single point with band energies (6 atoms, 72 k-points, bands at 1 k-point): 11 s on 4 vCPUs (Intel Xeon).", "BoltzTraP2, band interpolation and Boltzmann transport (6 atoms, 2 bands, 708 irreducible k-points): 14 s on 4 vCPUs (AMD EPYC).", "Together these used 14 vCPU-minutes."]}}